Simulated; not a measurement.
{"formula": "SrO2", "space_group": "P4_2/mnm", "property": "refractive index and optical absorption", "method": {"name": "r²SCAN by independent particles, moved to HSE06's gap, without excitons, local fields, phonons or spin–orbit coupling", "program": "dft", "known_error": "In our tests on 54 crystals with direct gaps over 1.2 eV, it missed the refractive index measured below the gap by 3% on average, while Abbe numbers were about a quarter too high, and absorption near the edge was often only half the measured."}, "notes": ["Coordinates of k are in the reciprocal axes of the conventional cell.", "The remaining notes are on the crystal's structure and ground state.", "The gap in r²SCAN is typically 20 to 30% too narrow, by our tests."], "caution": "The crystal's structure or ground state is in some doubt; see the notes after the results.", "values": {"refractive_index_at_long_wavelengths": 1.7, "electronic_permittivity": 2.89, "refractive_index_at_589_nm": 1.72, "refractive_index_at_589_nm_by_polarisation": {"across c": 1.74, "along c": 1.67}, "birefringence_at_long_wavelengths": 0.06, "birefringence_at_589_nm": 0.063, "abbe_number": 59, "onset_of_direct_absorption_at_1_per_μm_eV": 5.88, "onset_above_band_gap_eV": 0.63, "onset_of_direct_absorption_at_10_per_μm_eV": 7.72, "direct_absorption_at_589_nm_per_μm": 0, "efficiency_of_an_ideal_solar_cell_0.5_μm_thick_by_direct_absorption_percent": 0.0}, "structure": {"cell": {"a": 4.335, "c": 4.87}, "sites": [["Sr", "2a", 0, 0, 0], ["O", "4f", 0.381, 0.381, 0]], "relaxed_in": "r²SCAN", "starting_structure": "a calculated one from the Open Quantum Materials Database"}, "ground_state": {"method": "r²SCAN", "program": "dft", "energy_above_hull_meV_per_atom": 84, "magnetic_order": "none"}, "notes_on_the_results": {"notes": ["Every transition is moved up by 1.53 eV, which makes the least direct gap 5.80 eV, as in HSE06. The band gap in HSE06 is 5.26 eV, and without phonons nothing is absorbed between the two.", "The transition across r²SCAN's least direct gap, at a point near k = (0.26, 0.26, 0), is weak: its Kane energy 2|p|²/m is 0.03 eV, as a mean over polarisations (0.05 across c and 0.00 along c). No transition at that point up to 3.0 eV higher has a mean Kane energy of 1 eV.", "Some polarisation reaches 1 per μm at 5.85 eV, and at 6.01 eV all of them do, a spread of 0.16 eV. By axis, it is first reached at 5.85 eV across c and 6.01 eV along c.", "Up to 13 eV, the mean ε₂, smoothed by 0.1 eV, has peaks of 4.4 at 9.1 eV and 8.4 at 11.0 eV.", "The onsets share the error of HSE06's gap. In our tests on crystals other than halides to which it gave 4 to 6 eV, HSE06 missed 14 measured band gaps by 0.4 eV on average, nearly always too narrow, and 28 edges of absorption by as much, either way.", "The remaining notes are on the crystal's structure and ground state.", "The crystal lies 84 meV per atom above another structure of this formula, one from OQMD in space group C2/c.", "Another structure of this formula, a measured one (COD 1010114) in space group I4/mmm, lies 74 meV per atom below the crystal."]}, "run_times": {"this_property": ["HSE06 single point with band energies (6 atoms, 54 k-points, bands at 6 k-points): 7 s on 16 vCPUs (AMD EPYC).", "r²SCAN single point with independent-particle optics (6 atoms, 192 k-points, 48-point k-mesh for the optics, 52 bands, k·p interpolation between the k-points): 19 s on 4 vCPUs (AMD EPYC).", "r²SCAN single point with independent-particle optics (6 atoms, 192 k-points, 1 k-point for the optics, 22 empty bands): 5 s on 4 vCPUs (AMD EPYC).", "Together these used 3.5 vCPU-minutes."]}}